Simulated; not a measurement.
{"formula": "CaLa3N4", "space_group": "Pm-3m", "property": "electric field gradients and quadrupole couplings", "method": {"name": "r²SCAN", "program": "dft", "known_error": "In our tests on 74 crystals, none a known magnet or with a U, 83 quadrupole couplings lay typically 10% from the measured ones, but small ones can be far off, and in four salts with nearly degenerate d orbitals Fe's Mössbauer splittings were mostly 1.6 to 3 times too large."}, "notes": ["The gradients are for atoms at rest. Vzz is the tensor's principal value of largest size. A coupling is the size of eQVzz/h, for the isotope's tabulated quadrupole moment Q (Stone, IAEA, INDC(NDS)-0833, 2021). A site's number counts its element's sites in the structure's order.", "The gradients are those of the magnetic state, whose order, uneven filling of the orbitals or slight distortion can give a site a gradient or an asymmetry that the structure's symmetry forbids. Where it makes a site's atoms differ, the largest is given. An NQR line leaves out the hyperfine field of that order, which would split it."], "caution": "Some of these results are doubtful; see the notes after them.", "structure": {"cell": {"a": 5.208}, "sites": [["Ca", "1a", 0, 0, 0], ["La", "3c", 0, 0.5, 0.5], ["N", "1b", 0.5, 0.5, 0.5], ["N", "3d", 0.5, 0, 0]], "relaxed_in": "r²SCAN", "starting_structure": "a calculated one from the Alexandria database"}, "values": {"sites": {"Ca": {"Vzz_1e21_V_per_m2": 0.0}, "La": {"Vzz_1e21_V_per_m2": -2.66, "asymmetry": 0.0, "isotope": "139La", "quadrupole_coupling_size_MHz": 13.3, "highest_NQR_line_MHz": 2.84}, "N1": {"Vzz_1e21_V_per_m2": 0.0}, "N2": {"Vzz_1e21_V_per_m2": -0.5, "asymmetry": 0.0, "Vzz_axis": "along ⟨100⟩ (towards a neighbouring Ca)", "isotope": "14N", "quadrupole_coupling_size_MHz": 0.246, "highest_NQR_line_MHz": 0.185}}}, "ground_state": {"method": "r²SCAN", "program": "dft", "energy_above_hull_meV_per_atom": 72, "magnetic_order": "ferromagnetic", "kind_of_order_is_decided_in_this_method": false}, "notes_on_the_results": {"notes": ["By Löwdin's projections, N2's p orbital along the axis of Vzz holds 1.44 electrons, and the two across it 1.34 each on average. These counts move charge from anions to cations, so they compare only between sites with like neighbours, and to about 0.03 electron. In our tests an imbalance of under 0.2 electron followed the gradient poorly.", "At La, a coarser mesh of k-points may change the gradient by up to a quarter, or by 0.04 × 10²¹ V/m² where it is small.", "The remaining notes are on the crystal's structure and ground state.", "The magnetic order is undecided, since the lowest states are too close to rank with confidence. DFT often gives a metal weak moments that the real one lacks, so this one's may not be real."]}, "run_times": {"this_property": ["r²SCAN single point with electric field gradients (8 atoms, 2,916 k-points, spin-polarised): 25 s on 16 vCPUs (Intel Xeon).", "r²SCAN single point with electric field gradients (8 atoms, 1,372 k-points, spin-polarised): 40 s on 4 vCPUs (Intel Xeon).", "r²SCAN single point (8 atoms, 864 k-points, spin-polarised): 33 s on 4 vCPUs (Intel Xeon).", "Together these used 12 vCPU-minutes."]}}